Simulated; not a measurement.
{"series": "Ir(hfac)(CO)2* → Ir(CO)2* + hfac* (hfac is hexafluoroacetylacetonate, C5HO2F6) on Ir(211)", "what_changes": "the layer that covers the face", "about": "These values are gathered from the members' own records, and the series may have further members that aren't given here. A pair of members is compared in the methods that have both. The methods disagree on it if two put it in opposite orders, each by more than any stated margin, and it's otherwise too close to tell if one is within that margin. Signs are counted likewise. A percentage is null where the mean size is within the margin. Agreement between methods doesn't show that they're right.", "quantities": [{"quantity": "the top above the free molecule, in eV", "methods_and_checks": ["Plane-wave PAW DFT. rev-vdW-DF2 made the structures and vibrations, from starts that learned potentials proposed, and r²SCAN+rVV10, optB88-vdW and RPBE are single points on those structures. optB88-vdW is close kin to rev-vdW-DF2, so their agreement shows little. RPBE has no dispersion, so it binds large fragments too weakly, to the slab and to each other. A star marks what is adsorbed. Energies are electronic, with no zero-point energy unless they say so. PET-MAD ran with D3 dispersion. A covered cell keeps its whole layer, and no barrier to getting through that is counted. Against 15 barriers of small molecules on Ru, Rh, Ir and NiAl, derived from measurements (three are those of functionals that match molecular beams, one of them RPBE), the mean absolute error was 0.41 eV (46% of the mean size) in rev-vdW-DF2, 0.50 (55%) in r²SCAN+rVV10, 0.35 (39%) in optB88-vdW and 0.16 (18%) in RPBE. On average rev-vdW-DF2 put the 7 from the gas 0.56 eV (77%) too low, the 5 splittings on the surface 0.29 eV (31%) too low and the 3 recombinations 0.28 eV (22%) too high. In rev-vdW-DF2, 29 differences between them of over 0.2 eV (0.87 on average) were 58% off, and 86% had the right sign. So rev-vdW-DF2 missed our pass mark (0.2 eV and 25%, with differences under 50% off and 85% right in sign). RPBE met it. Trends between faces are barely tested. No measured case had a halogen, a precursor or a large ligand, or was on Mo or a silicide. That check is of clean faces. Among spectators only two values were checked, water's binding among O on Ru and CO's barrier to burning among O on Rh (with 0.44 of a layer, against the measured 0.5), and the mean absolute error was 0.18 eV (20% of the mean size) in rev-vdW-DF2, 0.33 (37%) in r²SCAN+rVV10, 0.18 (21%) in optB88-vdW and 0.27 (30%) in RPBE. These are too few for a pass."], "members": [{"member": "none", "rev-vdW-DF2": -3.9, "r²SCAN+rVV10": -4.67, "optB88-vdW": -3.86, "RPBE": -1.57}, {"member": "hfac*, 2 in the cell, or 1.1 a nm² (hfac is hexafluoroacetylacetonate, C5HO2F6)", "note": "In DFT a rough band between a minimum of the reactants and one of the products showed no saddle above both, so the top is the highest minimum on it. Its own record lists doubts.", "r²SCAN+rVV10": -5.36, "optB88-vdW": -4.58, "RPBE": -1.61}, {"member": "B*, 4 in the cell, or 2.2 a nm²", "note": "Its own record lists doubts.", "rev-vdW-DF2": -2.5, "r²SCAN+rVV10": -3.08, "optB88-vdW": -2.49, "RPBE": -0.36}, {"member": "Si*, 4 in the cell, or 2.2 a nm²", "note": "Its own record lists doubts.", "rev-vdW-DF2": -2.71, "r²SCAN+rVV10": -3.45, "optB88-vdW": -2.65, "RPBE": 0.28}, {"member": "Al*, 8 in the cell, or 4.4 a nm²", "note": "On the lowest proposed path DFT couldn't converge this step's saddle, so the barrier is only an estimate, which may be too high or too low. Its own record lists doubts.", "rev-vdW-DF2": -4.17, "r²SCAN+rVV10": -4.73, "optB88-vdW": -4.33, "RPBE": -2.22}, {"member": "CH3*, 10 in the cell, or 5.5 a nm²", "note": "Its own record lists doubts.", "rev-vdW-DF2": -2.17, "r²SCAN+rVV10": -2.79, "optB88-vdW": -2.25, "RPBE": 1.2}, {"member": "H*, 10 in the cell, or 5.5 a nm²", "note": "Its own record lists doubts.", "rev-vdW-DF2": -2.62, "r²SCAN+rVV10": -3.35, "optB88-vdW": -2.55, "RPBE": -0.1}, {"member": "CO*, 14 in the cell, or 7.7 a nm²", "note": "On the lowest proposed path DFT couldn't converge this step's saddle, so the barrier is only an estimate, which may be too high or too low. Its own record lists doubts.", "r²SCAN+rVV10": -1.83, "optB88-vdW": -1.02, "RPBE": 3.36}, {"member": "NH*, 14 in the cell, or 7.7 a nm²", "note": "The saddle's mode hardly changes the reacting Ir–O distance, so it's mainly another motion, such as a turn, a slide or an approach to the slab. Its own record lists doubts.", "rev-vdW-DF2": -1.22, "r²SCAN+rVV10": -1.6, "optB88-vdW": -1.33, "RPBE": 0.72}, {"member": "O*, 14 in the cell, or 7.7 a nm²", "note": "Its own record lists doubts.", "rev-vdW-DF2": -0.42, "r²SCAN+rVV10": -1.0, "optB88-vdW": -0.63, "RPBE": 2.16}]}]}